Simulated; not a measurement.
{"formula": "CsMgH3", "space_group": "Pmmn", "property": "effective masses", "method": {"name": "r²SCAN without spin–orbit coupling or phonons, as the bare bands' conductivity masses, averaged over each edge's carriers at 300 K", "program": "The DFT code and BoltzTraP2 26.3.1", "known_error": "In our tests against HSE06 with spin–orbit coupling, r²SCAN's mean masses were 8% off for the electrons of 12 semiconductors and 13% off for the holes of nine, which were mostly too light."}, "notes": ["A carrier's mass is the harmonic mean over directions.", "The distance to the next band is the least at one k-point, among the states within 0.1 eV of the edge.", "Coordinates of k are in the reciprocal axes of the conventional cell.", "The remaining notes are on the crystal's structure and ground state.", "The gap in r²SCAN is typically 20 to 30% too narrow, by our tests."], "structure": {"origin_choice": 2, "cell": {"a": 6.112, "b": 9.944, "c": 8.55}, "sites": [["Cs", "2a", 0.25, 0.25, 0.1802], ["Cs", "4e", 0.25, 0.0261, 0.662], ["Mg", "2b", 0.25, 0.75, 0.3629], ["Mg", "4e", 0.25, 0.6103, 0.0723], ["H", "2b", 0.25, 0.75, 0.9053], ["H", "4c", 0, 0, 0], ["H", "4e", 0.25, 0.5522, 0.2915], ["H", "4f", 0.5161, 0.25, 0.4971], ["H", "4f", 0.5497, 0.25, 0.8342]], "relaxed_in": "r²SCAN", "starting_structure": "a measured one, of the deuterated compound, from the Crystallography Open Database"}, "values": {"electron_mass_mₑ": 0.56, "electron_masses_by_direction_mₑ": {"along a": 0.38, "along b": 0.7, "along c": 0.73}, "electron_density_of_states_mass_mₑ": 0.57, "effective_density_of_conduction_states_at_300_K_per_cm3": 1.1e+19, "conduction_bottom_at": "zone-boundary point k = (0, 0, 0.5)", "distance_to_the_next_conduction_band_eV": 0.37, "hole_mass_mₑ": 1.9, "hole_masses_by_direction_mₑ": {"along a": 1.2, "along b": 1.7, "along c": 5.2}, "hole_density_of_states_mass_mₑ": 2.0, "effective_density_of_valence_states_at_300_K_per_cm3": 7.2e+19, "valence_top_at": "Γ", "distance_to_the_next_valence_band_eV": 0.09}, "ground_state": {"method": "r²SCAN", "program": "dft", "energy_above_hull_meV_per_atom": 0, "magnetic_order": "none"}, "run_times": {"this_property": ["r²SCAN single point with band energies, 6 runs (30 atoms, 24 k-points): from 7 s (bands at 35 k-points) to 30 s (bands at 320 k-points) on 16 vCPUs (AMD EPYC), summing to 1.9 min.", "BoltzTraP2, band interpolation and Boltzmann transport (30 atoms, 6 bands, 375 irreducible k-points): 11 s on 4 vCPUs (AMD EPYC).", "Together these used 32 vCPU-minutes."]}}